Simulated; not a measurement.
{"material": "amorphous SiO₂/largely crystalline HfO₂ with an oxide layer of Rb, at 10.9×10¹⁴ cations/cm²", "family": "thinner and thicker dipole layers between amorphous silica and largely crystalline hafnia", "design": {"dopant": "Rb", "codopant": null, "share": 50, "cations": 12}, "added_cations_1e14_per_cm2": {"Rb": 10.88}, "method": "Learned potentials made this structure. NEP89 quenched the two films, and PET-MAD relaxed them, and then, with every mass set to 25 u, melted the middle of the stack at 5000 K, held it at 3200 K for 4.5 ps, cooled it to 1400 K in 9 ps and then to 100 K, and relaxed it. r²SCAN at 500 eV (PAW, Γ point, dipole correction) then relaxed it for up to 12 steps, towards 0.12 eV/Å. Atoms tagged 0 stayed where the potentials put them, and those tagged 2 moved as one body. The undoped stacks' and crystalline oxides' values were calculated beforehand in the DFT code, with the same PAW files. A threshold shift is the vacuum step of a blank, which is the same stack with a layer of HfO₂, less this stack's. The blank's layer has as many cations as this one. What HSE06 adds to the blank is taken from a blank with eight. No cell was tested for whether bonds still join the silica to the hafnia.", "check_against_measurements": "At this dose the method failed its check. With La, Al and Y, mean shifts from the blank were 0.37 V off, where predicting no shift gives 0.29, though the three came out in the measured order. From the stack with no layer, which wasn't the check's zero, they were 0.20 V off. The measured values were interpolated or scaled from other doses, and the other elements and quantities are unchecked at this one. No measured shift was compared for Rb.", "limits": "There is no silicon channel, gate metal or fixed charge, and the layer was put at the interface by hand. The potentials have no explicit long-range electrostatics. PET-MAD's energies favour large dipoles more than r²SCAN's do, so it probably exaggerates differences between layers. The slab's free faces can set its gap. The melt's height is fixed by an assumed volume for each oxide, which the added thickness mostly repeats.", "note": "This is one small glass. Its step scatters from glass to glass by 0.6 to 1.2 V, depending on the layer, so only the mean of many is a prediction. A state's shares are as the DFT code divides it among the atoms, and another division would give other shares.", "zero_of_the_shifts": "The blank only adds HfO₂ to HfO₂, which should shift nothing, yet its vacuum step lies 0.41 ± 0.05 V from that of the stack with no layer, for an unknown cause. So the zero of these shifts is unsure by about that much, and those from the blank were mostly more negative than the measured ones.", "threshold_shift_of_all_cells_V": {"mean": -2.973, "standard_error": 0.124, "cells": 98, "mean_from_the_stack_with_no_layer": -2.576}, "left_out_of_the_mean_because": "the gap was under 0.2 eV", "r2SCAN": {"vacuum_step_hafnia_less_silica_eV": 1.428, "slab_gap_eV": 0.005, "highest_filled_state_shares": {"O": 0.93, "Si": 0.02, "Hf": 0.04, "Rb": 0.02}, "lowest_empty_state_shares": {"O": 0.45, "Si": 0.54, "Hf": 0.0, "Rb": 0.0}, "threshold_shift_V": -3.232, "largest_force_left_eV_per_angstrom": 1.213, "dopants": {"Rb": {"effective_coordination_number": 4.62, "oxygen_bond_angstrom": 2.834, "share_of_its_oxygens_on_Si": 0.56, "share_of_its_oxygens_on_Hf": 0.44}}, "Si_O_Si_bridges": 46, "oxygens_on_one_Si": 4, "O_O_bonds": 0}, "structure_from_the_learned_potentials": {"cell_angstrom": [10.5, 10.5, 31.0], "elements": "O O Si O O O O O O Si Si O Si Si Si O O O Si O O O Si O O O Si Si O O Si O O O Si O Si O O Si O O O O O Si O Si O Si Si O O Si Si Si O O O O O Si O O O O Si Si O O O O Hf Hf O Hf O O Hf O Hf O O Hf Hf O Hf O Hf O O O O O O Hf O O O O O Hf O Hf O O Hf Hf O O Hf O O O O O O O O O Hf O O O O Hf O O Hf Hf Hf O O Hf O Hf Hf O O O O O Hf O O O Rb Rb O O Rb O Rb Rb Rb Rb Rb Rb Rb O Rb Rb", "tags": "100001000111110101000100000111101001000111011101100111001001000100101010111212121111222121222211111122111121212122212122121122121111222222221122111111111111111111", "positions_angstrom": [[5.454, 4.592, 10.212], [2.27, 1.735, 8.461], [4.449, 5.534, 6.263], [8.019, 7.15, 5.271], [8.524, 3.012, 6.495], [0.998, 3.804, 10.076], [5.318, 6.712, 5.522], [0.569, 9.319, 8.711], [6.514, 10.289, 7.761], [3.53, 0.905, 9.039], [0.81, 6.368, 12.653], [5.853, 8.57, 9.817], [7.837, 1.837, 11.76], [10.051, 1.814, 13.693], [6.81, 8.898, 8.578], [5.602, 3.422, 14.731], [5.598, 1.404, 5.898], [8.342, 9.023, 9.2], [6.651, 0.181, 6.163], [6.735, 7.722, 7.468], [9.37, 0.597, 7.914], [4.794, 1.723, 12.844], [8.494, 4.187, 7.608], [1.124, 5.967, 8.386], [9.398, 8.479, 6.962], [2.342, 7.92, 7.24], [1.857, 1.486, 6.873], [9.925, 3.299, 10.223], [6.701, 0.773, 11.224], [1.394, 7.678, 13.269], [5.535, 3.235, 13.185], [7.057, 4.287, 8.308], [4.727, 6.912, 11.518], [2.818, 5.676, 6.169], [5.484, 4.293, 8.653], [0.484, 2.483, 12.522], [4.62, 2.615, 6.396], [8.17, 0.663, 5.726], [8.886, 5.684, 7.192], [5.648, 8.297, 11.458], [9.462, 4.209, 11.492], [6.952, 8.172, 12.294], [1.88, 10.378, 6.641], [1.42, 4.835, 12.978], [9.681, 3.386, 14.26], [1.468, 5.368, 9.91], [4.791, 5.529, 7.858], [4.392, 5.353, 11.204], [4.702, 9.639, 11.891], [1.972, 9.331, 7.874], [1.638, 6.504, 6.92], [8.929, 2.001, 10.535], [8.644, 1.202, 13.028], [10.344, 4.182, 12.94], [9.27, 1.555, 6.591], [6.573, 7.714, 5.849], [0.74, 6.4, 10.956], [0.367, 1.914, 6.314], [4.869, 4.063, 5.663], [6.937, 3.104, 12.289], [4.868, 2.918, 7.997], [9.285, 6.987, 6.309], [3.149, 9.836, 8.866], [9.83, 5.872, 13.22], [9.59, 3.572, 8.636], [6.321, 9.27, 5.376], [5.145, 0.687, 11.655], [9.541, 9.507, 8.218], [4.16, 1.269, 10.432], [3.066, 2.214, 6.076], [3.031, 5.331, 10.326], [0.346, 6.641, 5.918], [4.658, 4.559, 21.516], [8.499, 4.57, 21.463], [10.036, 0.516, 22.093], [3.08, 0.703, 24.192], [6.564, 0.424, 22.05], [8.33, 9.795, 23.713], [4.82, 9.481, 21.595], [6.578, 7.39, 25.727], [9.858, 1.687, 20.214], [9.946, 1.944, 18.315], [10.128, 8.513, 21.616], [6.558, 1.455, 20.1], [10.079, 5.951, 24.203], [3.076, 4.577, 25.677], [8.333, 3.286, 25.3], [3.09, 7.449, 17.828], [4.831, 8.538, 25.297], [6.547, 8.339, 21.789], [1.331, 7.067, 23.911], [4.828, 1.822, 23.906], [4.83, 7.069, 23.909], [3.078, 9.827, 25.66], [10.034, 7.518, 17.903], [8.296, 9.464, 21.608], [7.996, 2.814, 20.672], [4.753, 0.332, 20.059], [6.517, 1.433, 18.188], [1.344, 8.575, 19.763], [10.078, 7.389, 25.726], [3.08, 5.95, 24.203], [3.107, 0.511, 22.093], [1.333, 4.782, 21.607], [2.779, 3.446, 21.137], [10.064, 5.776, 22.126], [6.579, 5.953, 24.2], [3.223, 1.709, 20.182], [10.084, 2.137, 25.72], [6.586, 5.378, 21.896], [8.33, 8.541, 25.298], [5.148, 2.89, 20.526], [8.335, 4.545, 23.72], [1.334, 1.821, 23.901], [1.325, 9.793, 23.713], [8.331, 0.284, 20.062], [6.582, 9.833, 25.669], [4.892, 8.277, 19.879], [4.835, 9.794, 23.714], [10.084, 4.579, 25.678], [1.337, 9.703, 21.527], [3.08, 2.133, 25.727], [4.664, 5.721, 19.929], [3.035, 8.492, 21.614], [4.825, 4.543, 23.721], [4.829, 3.286, 25.302], [8.248, 8.208, 19.958], [6.58, 4.58, 25.671], [3.051, 7.292, 19.719], [6.54, 7.028, 19.894], [10.13, 7.303, 19.792], [3.095, 5.774, 22.143], [8.328, 7.07, 23.909], [10.082, 0.702, 24.194], [6.58, 2.14, 25.723], [1.33, 8.537, 25.298], [6.58, 0.704, 24.195], [3.082, 7.387, 25.729], [10.079, 9.831, 25.668], [8.331, 1.821, 23.907], [8.491, 5.679, 19.847], [10.406, 3.491, 20.993], [1.332, 3.286, 25.299], [1.33, 4.542, 23.718], [3.055, 2.099, 18.297], [1.315, 0.805, 20.187], [1.676, 9.965, 11.947], [2.676, 2.494, 14.782], [4.539, 4.415, 12.522], [1.342, 5.943, 19.969], [3.342, 6.818, 15.308], [6.577, 7.108, 17.989], [5.141, 3.902, 17.784], [8.073, 2.217, 16.309], [4.841, 9.659, 17.615], [8.46, 5.622, 17.018], [1.132, 4.036, 18.027], [8.226, 6.417, 10.663], [1.18, 10.215, 17.588], [0.18, 0.754, 14.657], [8.212, 9.512, 17.693], [9.055, 8.642, 14.029]]}, "structure_after_r2SCAN": {"cell_angstrom": [10.5, 10.5, 31.0], "elements": "O O Si O O O O O O Si Si O Si Si Si O O O Si O O O Si O O O Si Si O O Si O O O Si O Si O O Si O O O O O Si O Si O Si Si O O Si Si Si O O O O O Si O O O O Si Si O O O O Hf Hf O Hf O O Hf O Hf O O Hf Hf O Hf O Hf O O O O O O Hf O O O O O Hf O Hf O O Hf Hf O O Hf O O O O O O O O O Hf O O O O Hf O O Hf Hf Hf O O Hf O Hf Hf O O O O O Hf O O O Rb Rb O O Rb O Rb Rb Rb Rb Rb Rb Rb O Rb Rb", "tags": "100001000111110101000100000111101001000111011101100111001001000100101010111212121111222121222211111122111121212122212122121122121111222222221122111111111111111111", "positions_angstrom": [[5.429, 4.666, 10.192], [2.27, 1.735, 8.461], [4.449, 5.534, 6.263], [8.019, 7.15, 5.271], [8.524, 3.012, 6.495], [0.944, 3.869, 10.024], [5.318, 6.712, 5.522], [0.569, 9.319, 8.711], [6.514, 10.289, 7.761], [3.578, 0.919, 9.018], [0.848, 6.25, 12.62], [5.863, 8.588, 9.832], [7.53, 1.876, 11.53], [9.963, 1.615, 13.032], [6.81, 8.898, 8.578], [5.484, 3.68, 14.607], [5.598, 1.404, 5.898], [8.346, 9.024, 9.199], [6.651, 0.181, 6.163], [6.735, 7.722, 7.468], [9.37, 0.597, 7.914], [4.719, 1.744, 12.905], [8.494, 4.187, 7.608], [1.124, 5.967, 8.386], [9.398, 8.479, 6.962], [2.342, 7.92, 7.24], [1.857, 1.486, 6.873], [9.892, 3.196, 10.289], [6.376, 0.834, 11.031], [1.552, 7.453, 13.296], [5.358, 3.31, 13.099], [7.057, 4.287, 8.308], [4.667, 6.956, 11.49], [2.818, 5.676, 6.169], [5.484, 4.293, 8.653], [0.095, 2.273, 11.648], [4.62, 2.615, 6.396], [8.17, 0.663, 5.726], [8.886, 5.684, 7.192], [5.584, 8.347, 11.478], [9.3, 4.317, 11.369], [6.859, 8.208, 12.361], [1.88, 10.378, 6.641], [1.289, 4.615, 12.743], [9.812, 3.096, 13.872], [1.412, 5.382, 9.894], [4.791, 5.529, 7.858], [4.319, 5.413, 11.134], [4.588, 9.632, 11.931], [1.972, 9.331, 7.874], [1.638, 6.504, 6.92], [8.504, 2.159, 10.289], [8.393, 1.15, 12.719], [10.175, 4.219, 12.745], [9.27, 1.555, 6.591], [6.573, 7.714, 5.849], [0.702, 6.444, 10.946], [0.367, 1.914, 6.314], [4.869, 4.063, 5.663], [6.738, 3.148, 12.201], [4.868, 2.918, 7.997], [9.285, 6.987, 6.309], [3.149, 9.836, 8.866], [9.827, 5.84, 13.221], [9.59, 3.572, 8.636], [6.321, 9.27, 5.376], [4.896, 0.711, 11.671], [9.541, 9.507, 8.218], [3.797, 1.234, 10.581], [3.066, 2.214, 6.076], [2.991, 5.421, 10.241], [0.346, 6.641, 5.918], [3.402, 4.378, 20.638], [7.297, 4.425, 20.575], [8.799, 0.403, 21.135], [1.854, 0.628, 23.251], [5.373, 0.319, 21.067], [7.103, 9.72, 22.772], [3.621, 9.386, 20.7], [5.352, 7.315, 24.786], [8.649, 1.616, 19.298], [8.903, 2.051, 17.446], [8.912, 8.424, 20.628], [5.363, 1.312, 19.125], [8.853, 5.876, 23.262], [1.849, 4.501, 24.736], [7.107, 3.211, 24.359], [1.988, 7.104, 17.088], [3.605, 8.462, 24.356], [5.341, 8.217, 20.934], [0.105, 6.992, 22.97], [3.602, 1.746, 22.965], [3.604, 6.994, 22.968], [1.851, 9.752, 24.719], [8.78, 7.53, 17.004], [7.086, 9.4, 20.677], [6.76, 2.736, 19.617], [3.55, 0.189, 19.126], [5.266, 1.26, 17.195], [0.202, 8.405, 18.858], [8.852, 7.314, 24.785], [1.854, 5.875, 23.262], [1.895, 0.421, 21.138], [0.071, 4.648, 20.697], [1.543, 3.348, 20.166], [8.841, 5.705, 21.174], [5.352, 5.878, 23.259], [2.033, 1.59, 19.29], [8.857, 2.061, 24.779], [5.362, 5.305, 20.883], [7.104, 8.465, 24.357], [3.935, 2.724, 19.639], [7.108, 4.47, 22.779], [0.108, 1.745, 22.96], [0.099, 9.717, 22.772], [7.157, 0.178, 19.056], [5.356, 9.757, 24.728], [3.694, 8.088, 19.053], [3.609, 9.718, 22.773], [8.858, 4.504, 24.736], [0.121, 9.63, 20.618], [1.853, 2.058, 24.786], [3.439, 5.54, 19.076], [1.823, 8.4, 20.759], [3.599, 4.468, 22.78], [3.603, 3.211, 24.36], [6.96, 8.068, 19.062], [5.354, 4.504, 24.73], [1.842, 7.067, 19.051], [5.322, 6.81, 19.198], [8.894, 7.198, 18.907], [1.842, 5.701, 21.142], [7.102, 6.994, 22.968], [8.855, 0.626, 23.252], [5.353, 2.064, 24.782], [0.104, 8.461, 24.357], [5.353, 0.629, 23.254], [1.856, 7.312, 24.788], [8.853, 9.755, 24.727], [7.105, 1.745, 22.966], [7.341, 5.56, 18.97], [9.127, 3.304, 20.303], [0.106, 3.21, 24.358], [0.104, 4.466, 22.777], [1.941, 1.892, 17.366], [0.107, 0.707, 19.271], [1.528, 9.509, 11.503], [2.567, 1.995, 14.849], [4.355, 4.448, 12.422], [0.049, 5.781, 19.021], [3.632, 6.483, 14.948], [5.288, 6.71, 17.218], [4.235, 3.916, 17.113], [7.229, 1.764, 15.499], [3.375, 9.563, 16.816], [7.381, 5.292, 16.226], [0.194, 4.049, 16.897], [8.134, 6.488, 10.655], [-0.022, 10.265, 16.779], [0.28, 0.51, 13.762], [6.668, 9.154, 16.74], [9.151, 8.255, 14.279]]}, "run_times": ["melt and quench of 2 cells with the learned potential PET-MAD, 64 runs (162 atoms): 3,650 to 7,437 s each on 4 vCPUs (AMD EPYC).", "r²SCAN relaxation, 106 runs (162 atoms): 187 to 972 s each on 16 vCPUs (AMD EPYC, Intel Xeon).", "HSE06 single point, 4 runs (162 atoms): 448 to 1,031 s each on 16 vCPUs (AMD EPYC, Intel Xeon).", "r²SCAN relaxation (162 atoms): 435 s on 16 vCPUs (AMD EPYC)."]}